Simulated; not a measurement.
{"material": "amorphous SiO₂/largely crystalline HfO₂ with an oxide layer of 75% Na and 25% Ga", "family": "dipole layers between amorphous silica and largely crystalline hafnia", "design": {"dopant": "Ga", "codopant": "Na", "share": 75}, "added_cations_1e14_per_cm2": {"Ga": 1.81, "Na": 5.44}, "method": "Learned potentials made this structure. NEP89 quenched the two films, and PET-MAD relaxed them, and then, with every mass set to 25 u, melted the middle of the stack at 5000 K, held it at 3200 K for 4.5 ps, cooled it to 1400 K in 9 ps and then to 100 K, and relaxed it. r²SCAN at 500 eV (PAW, Γ point, dipole correction) then relaxed it for up to 12 steps, towards 0.12 eV/Å. Atoms tagged 0 stayed where the potentials put them, and those tagged 2 moved as one body. The undoped stacks' and crystalline oxides' values were calculated beforehand in the DFT code, with the same PAW files. A threshold shift is the vacuum step of a blank, which is the same stack with a layer of HfO₂, less this stack's.", "check_against_measurements": "This method missed its check: for six elements, differences between mean shifts were 0.32 V off, where 0.25 was allowed and predicting no change gives 0.44. That supports a large change's direction, and not its size. The other quantities are unchecked. No measured shift was compared for Ga. No measured shift was compared for Na.", "limits": "There is no silicon channel, gate metal or fixed charge, and the layer was put at the interface by hand. The potentials have no explicit long-range electrostatics. PET-MAD's energies favour large dipoles more than r²SCAN's do, so it probably exaggerates differences between layers. The slab's free faces can set its gap. The melt's height is fixed by an assumed volume for each oxide, which the added thickness mostly repeats.", "note": "This is one small glass. Its step scatters from glass to glass by 0.6 to 1.2 V, depending on the layer, so only the mean of many is a prediction. A state's shares are as the DFT code divides it among the atoms, and another division would give other shares.", "zero_of_the_shifts": "The blank only adds HfO₂ to HfO₂, which should shift nothing, yet its vacuum step lies 0.26 ± 0.05 V from that of the stack with no layer, for an unknown cause. So the zero of these shifts is unsure by about that much, and those from the blank were mostly more negative than the measured ones.", "threshold_shift_of_all_cells_V": {"mean": -1.174, "standard_error": 0.081, "cells": 125, "mean_from_the_stack_with_no_layer": -0.91}, "r2SCAN": {"vacuum_step_hafnia_less_silica_eV": 1.021, "slab_gap_eV": 2.864, "highest_filled_state_shares": {"O": 0.96, "Si": 0.0, "Hf": 0.04, "Na": 0.0, "Ga": 0.0}, "lowest_empty_state_shares": {"O": 0.66, "Si": 0.29, "Hf": 0.01, "Na": 0.04, "Ga": 0.0}, "threshold_shift_V": -2.613, "largest_force_left_eV_per_angstrom": 0.568, "dopants": {"Ga": {"effective_coordination_number": 4.33, "oxygen_bond_angstrom": 1.885, "share_of_its_oxygens_on_Si": 0.0, "share_of_its_oxygens_on_Hf": 1.0}, "Na": {"effective_coordination_number": 3.82, "oxygen_bond_angstrom": 2.401, "share_of_its_oxygens_on_Si": 0.35, "share_of_its_oxygens_on_Hf": 0.7}}, "Si_O_Si_bridges": 44, "oxygens_on_one_Si": 8, "O_O_bonds": 0}, "structure_from_the_learned_potentials": {"cell_angstrom": [10.5, 10.5, 28.0], "elements": "O O O Si O Si O Si O O O Si Si O Si O Si O O Si O O O Si Si O O O Si Si O Si O Si O Si O Si O Si O O Si O Si O O O O Si O O O O O O O O O O Si O Si O Si O O O O O Si O O O O O Hf O Hf Hf Hf Hf O O O O Hf O O Hf O O Hf O O Hf O O Hf O O O Hf O O O O Hf O Hf Hf O O O Hf O Hf O Hf O Hf O O Hf O O O O O O O O O O Hf Hf O Hf O Hf O O Hf O Na Na O O Na O Ga Na O Ga O Na Na O", "tags": "00010110010111000001011011011100011010101001101101001010110000110101000111112111221121212222221222112111212122122211121211122221211211212212211211111111111111", "positions_angstrom": [[5.747, 2.725, 7.464], [1.735, 3.892, 5.495], [0.318, 4.396, 7.642], [6.342, 3.005, 8.91], [6.294, 5.914, 7.324], [4.845, 3.65, 11.378], [1.668, 3.938, 9.857], [0.259, 4.372, 6.014], [9.318, 0.576, 5.234], [7.77, 5.425, 12.07], [5.131, 6.697, 5.228], [9.796, 8.845, 11.131], [0.566, 4.97, 9.154], [9.967, 1.227, 14.979], [8.843, 1.992, 5.894], [10.344, 5.91, 5.611], [7.461, 5.685, 8.426], [9.013, 8.357, 5.874], [1.593, 8.544, 7.598], [6.692, 9.017, 10.886], [6.5, 4.325, 5.273], [5.673, 8.998, 9.61], [10.15, 10.225, 11.929], [5.953, 2.95, 5.875], [1.561, 7.981, 9.102], [6.3, 7.724, 11.834], [3.918, 0.04, 8.46], [9.855, 5.204, 10.149], [1.691, 3.526, 11.457], [4.264, 8.971, 8.82], [9.634, 3.344, 5.404], [9.035, 6.769, 6.076], [1.346, 0.962, 8.266], [4.586, 3.136, 15.801], [5.88, 2.534, 11.993], [6.416, 5.857, 5.695], [0.364, 8.657, 9.916], [2.049, 9.017, 6.115], [6.905, 1.732, 9.724], [10.226, 0.905, 8.297], [6.86, 6.366, 9.762], [4.352, 7.884, 7.567], [3.193, 3.701, 6.223], [1.487, 6.36, 9.02], [6.57, 6.152, 11.362], [0.735, 9.336, 5.258], [3.044, 8.353, 9.733], [5.208, 5.23, 11.644], [9.304, 1.963, 7.463], [6.99, 1.503, 11.333], [8.743, 6.346, 7.648], [9.842, 10.011, 7.57], [0.766, 2.176, 11.728], [4.4, 3.028, 5.31], [6.466, 10.475, 11.639], [3.531, 5.275, 6.704], [5.05, 3.582, 9.746], [3.313, 3.268, 11.748], [7.236, 1.981, 5.559], [2.794, 10.474, 6.222], [9.833, 9.723, 5.97], [7.792, 6.409, 5.12], [9.973, 1.245, 11.4], [8.489, 1.796, 11.908], [3.943, 6.858, 6.33], [9.78, 1.113, 9.806], [7.516, 4.09, 8.743], [8.27, 8.956, 10.51], [2.828, 7.73, 5.517], [3.059, 2.506, 7.346], [2.815, 0.906, 7.575], [2.317, 0.121, 14.984], [2.806, 0.216, 18.906], [5.493, 2.096, 14.943], [7.26, 9.701, 17.553], [4.221, 9.332, 16.924], [0.457, 5.581, 22.45], [3.931, 1.944, 16.809], [0.302, 3.287, 18.344], [0.803, 10.131, 18.845], [2.208, 8.245, 21.345], [7.456, 5.582, 22.45], [9.935, 7.614, 12.122], [0.85, 9.032, 17.135], [7.457, 6.834, 20.866], [1.985, 8.317, 19.282], [9.206, 8.245, 21.348], [0.948, 3.624, 16.418], [7.454, 4.11, 21.062], [5.703, 2.994, 21.352], [0.455, 9.36, 21.062], [9.205, 4.434, 22.877], [7.458, 0.329, 22.456], [7.454, 1.583, 20.874], [8.886, 2.791, 19.062], [0.456, 0.328, 22.456], [5.711, 9.682, 22.877], [2.206, 4.432, 22.879], [9.775, 5.666, 12.292], [9.356, 7.871, 19.069], [7.459, 9.363, 21.058], [5.421, 0.477, 18.77], [7.485, 7.697, 18.3], [5.635, 3.05, 19.241], [5.701, 1.626, 22.828], [9.53, 5.53, 14.174], [2.204, 6.874, 22.817], [0.65, 6.886, 18.473], [5.706, 6.877, 22.819], [3.955, 5.581, 22.448], [7.116, 3.949, 17.893], [3.953, 4.108, 21.059], [9.204, 9.68, 22.88], [9.208, 1.624, 22.828], [1.115, 1.651, 15.681], [10.412, 5.122, 18.74], [5.766, 0.38, 16.428], [2.204, 1.622, 22.83], [2.497, 8.957, 15.994], [5.704, 4.436, 22.874], [3.918, 1.979, 18.812], [7.183, 1.797, 17.145], [8.004, 7.31, 16.37], [2.204, 2.991, 21.354], [0.456, 6.833, 20.864], [3.956, 6.834, 20.864], [2.209, 9.679, 22.875], [6.848, 5.809, 18.403], [9.208, 6.875, 22.822], [5.585, 8.192, 19.209], [0.716, 1.278, 17.576], [0.456, 1.581, 20.872], [2.184, 3.032, 19.204], [5.495, 4.144, 16.677], [9.204, 2.994, 21.353], [2.046, 5.471, 15.939], [3.953, 1.582, 20.872], [5.709, 8.245, 21.345], [2.484, 5.992, 17.723], [3.958, 0.329, 22.455], [3.961, 9.361, 21.061], [9.379, 0.028, 19.108], [7.646, 0.846, 18.857], [0.456, 4.108, 21.062], [4.798, 0.586, 13.453], [4.501, 5.87, 18.867], [3.342, 3.975, 15.177], [8.521, 4.265, 16.551], [3.639, 5.396, 9.183], [1.095, 4.697, 12.349], [4.264, 9.462, 18.846], [8.998, 9.669, 15.889], [6.168, 9.909, 14.87], [9.098, 5.872, 15.906], [0.279, 6.437, 16.463], [8.121, 2.545, 15.036], [6.182, 7.727, 14.983], [2.683, 7.218, 15.1]]}, "structure_after_r2SCAN": {"cell_angstrom": [10.5, 10.5, 28.0], "elements": "O O O Si O Si O Si O O O Si Si O Si O Si O O Si O O O Si Si O O O Si Si O Si O Si O Si O Si O Si O O Si O Si O O O O Si O O O O O O O O O O Si O Si O Si O O O O O Si O O O O O Hf O Hf Hf Hf Hf O O O O Hf O O Hf O O Hf O O Hf O O Hf O O O Hf O O O O Hf O Hf Hf O O O Hf O Hf O Hf O Hf O O Hf O O O O O O O O O O Hf Hf O Hf O Hf O O Hf O Na Na O O Na O Ga Na O Ga O Na Na O", "tags": "00010110010111000001011011011100011010101001101101001010110000110101000111112111221121212222221222112111212122122211121211122221211211212212211211111111111111", "positions_angstrom": [[5.747, 2.725, 7.464], [1.735, 3.892, 5.495], [0.318, 4.396, 7.642], [6.341, 3.002, 8.928], [6.294, 5.914, 7.324], [4.866, 3.663, 11.396], [1.69, 3.924, 9.814], [0.259, 4.372, 6.014], [9.318, 0.576, 5.234], [7.756, 5.562, 12.134], [5.131, 6.697, 5.228], [9.814, 8.81, 11.159], [0.582, 4.962, 9.155], [10.941, 0.854, 14.771], [8.843, 1.992, 5.894], [10.344, 5.91, 5.611], [7.461, 5.685, 8.426], [9.013, 8.357, 5.874], [1.593, 8.544, 7.598], [6.72, 9.042, 10.851], [6.5, 4.325, 5.273], [5.717, 9.039, 9.555], [10.181, 10.204, 11.91], [5.953, 2.95, 5.875], [1.579, 7.971, 9.106], [6.237, 7.777, 11.772], [3.918, 0.04, 8.46], [9.853, 5.19, 10.125], [1.718, 3.507, 11.417], [4.285, 8.978, 8.82], [9.634, 3.344, 5.404], [9.035, 6.769, 6.076], [1.346, 0.962, 8.266], [5.565, 2.561, 15.637], [5.942, 2.6, 11.998], [6.416, 5.857, 5.695], [0.378, 8.618, 9.928], [2.049, 9.017, 6.115], [6.919, 1.742, 9.748], [10.226, 0.905, 8.297], [6.864, 6.364, 9.759], [4.352, 7.884, 7.567], [3.193, 3.701, 6.223], [1.505, 6.351, 9.003], [6.543, 6.204, 11.369], [0.735, 9.336, 5.258], [3.066, 8.345, 9.722], [5.198, 5.259, 11.606], [9.304, 1.963, 7.463], [7.013, 1.531, 11.376], [8.743, 6.346, 7.648], [9.842, 10.011, 7.57], [0.799, 2.158, 11.654], [4.4, 3.028, 5.31], [6.515, 10.484, 11.625], [3.531, 5.275, 6.704], [5.047, 3.578, 9.748], [3.33, 3.276, 11.726], [7.236, 1.981, 5.559], [2.794, 10.474, 6.222], [9.833, 9.723, 5.97], [7.792, 6.409, 5.12], [10.004, 1.22, 11.392], [8.538, 1.795, 11.91], [3.943, 6.858, 6.33], [9.776, 1.083, 9.798], [7.516, 4.09, 8.743], [8.3, 8.918, 10.507], [2.828, 7.73, 5.517], [3.059, 2.506, 7.346], [2.815, 0.906, 7.575], [3.219, -0.476, 14.919], [3.651, -0.27, 18.814], [6.357, 1.428, 14.778], [8.138, 9.142, 17.54], [5.069, 8.807, 16.873], [1.346, 5.085, 22.359], [4.835, 1.485, 16.709], [1.167, 2.788, 18.216], [1.661, 9.621, 18.776], [3.097, 7.75, 21.255], [8.345, 5.086, 22.359], [9.959, 7.587, 12.162], [1.702, 8.454, 17.061], [8.346, 6.338, 20.776], [2.902, 7.82, 19.183], [10.095, 7.749, 21.258], [1.97, 3.086, 16.316], [8.343, 3.614, 20.972], [6.592, 2.498, 21.262], [1.344, 8.864, 20.972], [10.094, 3.938, 22.787], [8.346, -0.167, 22.365], [8.343, 1.087, 20.784], [9.761, 2.291, 18.987], [1.345, -0.168, 22.366], [6.6, 9.186, 22.787], [3.095, 3.936, 22.789], [9.794, 5.63, 12.289], [10.286, 7.378, 19.018], [8.348, 8.867, 20.968], [6.273, -0.054, 18.682], [8.369, 7.146, 18.344], [6.533, 2.541, 19.118], [6.59, 1.13, 22.738], [9.614, 5.352, 14.149], [3.093, 6.378, 22.727], [1.556, 6.406, 18.36], [6.595, 6.381, 22.729], [4.844, 5.086, 22.358], [8.051, 3.392, 17.832], [4.842, 3.612, 20.969], [10.093, 9.184, 22.79], [10.096, 1.128, 22.738], [2.056, 1.131, 15.602], [11.342, 4.63, 18.605], [6.699, -0.261, 16.381], [3.092, 1.126, 22.74], [3.375, 8.361, 15.948], [6.592, 3.94, 22.784], [4.79, 1.466, 18.714], [8.096, 1.216, 17.063], [9.0, 6.803, 16.484], [3.093, 2.495, 21.264], [1.345, 6.337, 20.774], [4.845, 6.338, 20.774], [3.097, 9.184, 22.785], [7.718, 5.252, 18.306], [10.097, 6.379, 22.731], [6.447, 7.676, 19.138], [1.516, 0.732, 17.456], [1.345, 1.086, 20.782], [3.054, 2.521, 19.089], [6.599, 3.524, 16.423], [10.093, 2.498, 21.263], [3.022, 4.932, 15.861], [4.842, 1.087, 20.782], [6.598, 7.75, 21.255], [3.426, 5.565, 17.61], [4.847, -0.167, 22.365], [4.85, 8.866, 20.971], [10.25, -0.478, 19.071], [8.517, 0.316, 18.812], [1.345, 3.612, 20.972], [5.322, -0.284, 13.684], [5.4, 5.366, 18.821], [4.366, 3.495, 15.025], [9.586, 3.673, 16.567], [3.667, 5.428, 9.282], [1.124, 4.694, 12.279], [5.093, 8.939, 18.802], [9.951, 9.052, 15.99], [7.068, 9.211, 14.851], [9.965, 5.336, 15.925], [1.213, 5.843, 16.259], [8.962, 1.992, 15.037], [7.478, 7.002, 14.813], [3.584, 6.684, 14.968]]}, "run_times": ["melt and quench of 2 cells with the learned potential PET-MAD, 64 runs (158 atoms): 2,685 to 6,241 s each on 4 vCPUs (AMD EPYC, Intel Xeon).", "r²SCAN relaxation, 125 runs (158 atoms): 138 to 780 s each on 16 vCPUs (AMD EPYC, Intel Xeon).", "HSE06 single point, 4 runs (158 atoms): 514 to 1,085 s each on 16 vCPUs (AMD EPYC, Intel Xeon)."]}